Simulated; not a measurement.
{"formula": "K2AgNbS4", "space_group": "Fddd", "property": "Seebeck coefficient against doping and temperature", "of": {"carriers": "holes"}, "method": {"name": "Boltzmann equation at a constant relaxation time, on r²SCAN's bands with spin–orbit coupling and without rVV10", "program": "The DFT code and BoltzTraP2 26.3.1", "known_error": "In our only tests with gaps over 1 eV in r²SCAN, on three oxides and TiCoSb, whose gaps reach 2.2 eV, it fell short of all 14 measured coefficients, typically by a third. Our checks add no k-points between the lines that a note describes, so a value can occasionally be off by several times what they show, above all where many bands cross near an edge, as in a supercell."}, "notes": ["Each mass is that of one parabolic band with as many holes and the same conductivity or Seebeck coefficient.", "The values without an axis are for grains of all orientations side by side.", "While one sign of carrier conducts, the coefficient depends on how the relaxation time changes with energy, and not on its length. The second set of values has scattering in proportion to the density of states, which in doped crystals missed measurements by more, nearly always falling short, and sometimes had the wrong sign.", "Doping only moves the Fermi level in the static crystal's bands, which is crude at 10²¹ per cm³. Phonon drag and polarons are left out, and whether the crystal can be so doped or so heated isn't calculated.", "The remaining notes are on the crystal's structure and ground state.", "r²SCAN+rVV10 puts Cu's and Ag's filled d levels too high, so such a compound's gap is typically 0.6 to 1.1 eV too narrow, and can close."], "caution": "Some of these results are doubtful; see the notes after them.", "structure": {"origin_choice": 2, "cell": {"a": 5.889, "b": 13.079, "c": 22.374}, "sites": [["K", "16g", 0.125, 0.125, 0.4434], ["Ag", "8a", 0.125, 0.125, 0.125], ["Nb", "8b", 0.125, 0.125, 0.625], ["S", "32h", 0.0904, 0.2701, 0.9343]], "relaxed_in": "r²SCAN+rVV10", "starting_structure": "a measured one from the Crystallography Open Database"}, "values": {"net_doping_per_cm3": [1e+18, 1e+19, 1e+20, 1e+21], "seebeck_coefficient_microvolt_per_K": {"300 K": [615, 417, 226, 78], "600 K": [711, 513, 317, 142], "900 K": [765, 566, 369, 182]}, "seebeck_coefficient_with_scattering_by_density_of_states_microvolt_per_K": {"300 K": [559, 362, 172, 31], "600 K": [650, 451, 256, 89], "900 K": [706, 508, 311, 130]}, "seebeck_coefficient_by_axis_microvolt_per_K": {"a": {"300 K": [626, 428, 238, 94], "600 K": [730, 531, 336, 157], "900 K": [781, 583, 385, 195]}, "b": {"300 K": [601, 403, 209, 34], "600 K": [675, 477, 280, 101], "900 K": [724, 526, 328, 142]}, "c": {"300 K": [593, 395, 201, 42], "600 K": [666, 467, 270, 84], "900 K": [709, 510, 313, 121]}}, "conductivity_over_relaxation_time_1e18_per_ohm_m_s": {"300 K": [0.018, 0.18, 1.7, 13], "600 K": [0.014, 0.14, 1.4, 12], "900 K": [0.012, 0.12, 1.2, 11]}, "conductivity_over_relaxation_time_by_axis_1e18_per_ohm_m_s": {"a": {"300 K": [0.032, 0.32, 3.1, 29], "600 K": [0.029, 0.29, 2.9, 27], "900 K": [0.026, 0.26, 2.6, 25]}, "b": {"300 K": [0.014, 0.14, 1.3, 7.3], "600 K": [0.0089, 0.089, 0.86, 5.9], "900 K": [0.0062, 0.062, 0.6, 4.7]}, "c": {"300 K": [0.008, 0.079, 0.75, 4.1], "600 K": [0.0049, 0.049, 0.47, 3.1], "900 K": [0.0032, 0.032, 0.31, 2.3]}}, "fermi_level_below_the_valence_band_top_eV": {"300 K": [-0.12, -0.06, 0.01, 0.12], "600 K": [-0.3, -0.18, -0.06, 0.09], "900 K": [-0.51, -0.33, -0.15, 0.05]}, "conductivity_mass_in_electron_masses": {"300 K": [1.6, 1.6, 1.6, 2.1], "600 K": [2.0, 2.0, 2.0, 2.3], "900 K": [2.4, 2.4, 2.4, 2.6]}, "seebeck_mass_in_electron_masses": {"300 K": [2.6, 2.6, 2.6, 2.7], "600 K": [2.7, 2.7, 2.7, 2.8], "900 K": [2.7, 2.7, 2.7, 2.7]}, "highest_power_factor_over_relaxation_time_1e10_W_per_m_K2_s": {"300 K": 10, "600 K": 24, "900 K": 35}, "doping_at_that_power_factor_per_cm3": {"300 K": 3e+20, "600 K": 9e+20, "900 K": 1e+21}, "seebeck_coefficient_at_that_power_factor_microvolt_per_K": {"300 K": 151, "600 K": 152, "900 K": 182}, "gap_of_these_bands_eV": 2.41}, "ground_state": {"method": "r²SCAN+rVV10", "program": "dft", "energy_above_hull_meV_per_atom": 0, "magnetic_order": "none"}, "notes_on_the_results": {"notes": ["The bands have a gap of 2.41 eV, against a gap of 2.41 eV without spin–orbit coupling.", "Within 0.3 eV of their top, the valence bands have maxima at a point near k = (0.47, 0, 0) (2 valleys), at a point near k = (0.53, 0, 1) (2 valleys, 0.10 eV lower) and at a point near k = (0.49, 0.57, 0.01) (4 valleys, 0.18 eV lower). Here k is in the reciprocal axes of the conventional cell. Valleys with a barrier of under 15 meV between them count as one. Where two bands cross, the interpolation can make the crossing look like a valley.", "The sums count the calculated bands' states within 1.2 eV of the band edges, with BoltzTraP2's limit on the Fermi function's argument (fd._FD_XMAX) set to 60. For the second set, our script finds the mean squared velocity at each energy in bins of 0.005 meV, on up to eight randomly shifted k-meshes.", "BoltzTraP2 interpolated the bands from 392 k-points that symmetry leaves distinct, and misses further points near the edges by about 1 meV. The crystal's lattice planes lie up to 11.2 Å apart, so each k-point near a band edge was put on a line of 16 across the zone, at right angles to those planes. As a check, the sums were repeated with lines of half as many, and with a Fourier series that is smoother from one line to the next, each time with other random shifts. That changes the given tables of Seebeck coefficients and conductivities by 5% or less, with a coefficient's size taken as at least 86 μV/K and at most 500.", "The highest power factor is sought among the dopings of 10¹⁷ to 10²¹ per cm³ that give the coefficient the carriers' own sign, and leave the Fermi level within 0.5 eV of the gap. At 900 K it is still rising at one of those limits."]}, "run_times": {"this_property": ["r²SCAN single point, 2 runs (16 atoms): 11 s (20 k-points) and 24 s (120 k-points) on 4 vCPUs (AMD EPYC).", "r²SCAN single point with band energies, 2 runs (16 atoms, 20 k-points): 9 s (bands at 40 k-points) and 11 s (bands at 42 k-points) on 16 vCPUs (AMD EPYC).", "r²SCAN single point with band energies (16 atoms, 20 k-points, bands at 28 k-points): 18 s on 4 vCPUs (AMD EPYC).", "r²SCAN+SOC single point with band energies, 2 runs (16 atoms, 20 k-points): 40 s (bands at 32 k-points) and 70 s (bands at 89 k-points) on 16 vCPUs (Intel Xeon).", "r²SCAN+SOC single point with band energies, 2 runs (16 atoms, 20 k-points): 61 s (bands at 153 k-points) and 2.7 min (bands at 152 k-points) on 16 vCPUs (Intel Xeon).", "BoltzTraP2, band interpolation and Boltzmann transport, 3 runs (16 atoms, 18 bands): from 17 s (218 irreducible k-points) to 20 s (392 irreducible k-points) on 4 vCPUs (AMD EPYC), summing to 55 s.", "BoltzTraP2, band interpolation and search for valleys (16 atoms, 18 bands, 93 irreducible k-points): 2 s on 4 vCPUs (AMD EPYC).", "Together these used 1.7 vCPU-hours."]}}